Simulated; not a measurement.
{"formula": "Rb2NbI5Br", "space_group": "I4mm", "property": "band gap", "method": {"name": "HSE06, without phonons or spin–orbit coupling", "program": "dft", "known_error": "In our one test on a magnet of a 4d or 5d metal HSE06's gap was about 2 eV wider than the measured one, and in 44 magnetic insulators of 3d metals it missed by 0.7 eV on average."}, "notes": ["Whether the gap is direct is judged in the zone of the magnetic cell, which is twice as large as the crystal's primitive cell and folds its bands.", "Spin–orbit coupling, which is left out, may narrow this gap.", "In our tests on 207 iodides, it took 0.2 eV off the gap in the median, and up to 0.5.", "An atomic sphere holds only a third to three quarters of a 4d or 5d ion's spin.", "The remaining notes are on the crystal's structure and ground state.", "r²SCAN+rVV10 can choose the wrong magnetic order, or give one to a crystal that really has none."], "values": {"band_gap_eV": 1.42, "gap_type": "direct", "least_direct_gap_eV": 1.42, "band_gap_with_spin_orbit_eV": null, "sizes_of_the_largest_moments_within_atomic_spheres_μB": {"Nb": 0.69}}, "structure": {"cell": {"a": 8.384, "c": 10.107}, "sites": [["Rb", "4b", 0, 0.5, 0], ["Nb", "2a", 0, 0, 0.246], ["I", "2a", 0, 0, 0.5166], ["I", "8c", 0.2396, 0.2396, 0.2501], ["Br", "2a", 0, 0, -0.0025]], "relaxed_in": "r²SCAN+rVV10", "starting_structure": "a calculated one from the Alexandria database"}, "ground_state": {"method": "r²SCAN+rVV10", "program": "dft", "energy_above_hull_meV_per_atom": 4, "band_gap_eV": 0.47, "band_gap_with_spin_orbit_eV": 0.44, "magnetic_order": "antiferromagnetic"}, "notes_on_the_results": {"notes": ["HSE06 with spin–orbit coupling isn't set up here for magnets. The change that the coupling makes in r²SCAN+rVV10 would leave a gap of 1.39 eV, but what it does to this partly filled shell there needn't hold in HSE06."]}, "run_times": {"this_property": ["HSE06 single point with band energies (18 atoms, 16 k-points, bands at 4 k-points, spin-polarised): 1.8 min on 32 vCPUs (Intel Xeon)."]}}